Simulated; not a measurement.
{"formula": "Sr3GdCoO6", "space_group": "R-3c", "property": "magnetic ground state among collinear orders", "method": {"name": "r²SCAN+U (U = 2.3 eV on Co)", "program": "dft", "known_error": "On oxides and halides with a U in our tests, it told rightly whether a magnet has a net moment or is an antiferromagnet in 158 of 184, missed measured ordered moments by 0.3 μB on average, and gave an order to 10 of 11 that really have none. Its competing phases and elements may have used any of our builds. Put on one zero, their energies agreed within 0.13 meV per atom in nine of ten, but about one magnetic run in fifty ended in another state."}, "notes": ["The moments are spins alone, and a site's is that within a sphere whose radius is about 0.4 of its atom's shortest bond.", "In our tests on oxides, the gap in r²SCAN with a U missed measured ones by 0.5 eV on average, and was about as often too wide as too narrow."], "caution": "Some of these results are doubtful; see the notes after them.", "structure": {"cell": {"a": 9.707, "c": 11.252}, "sites": [["Sr", "18e", 0.3692, 0, 0.25], ["Gd", "6a", 0, 0, 0.25], ["Co", "6b", 0, 0, 0], ["O", "36f", 0.0218, 0.1751, 0.3945]], "relaxed_in": "r²SCAN+U (U = 2.3 eV on Co)", "starting_structure": "a guess, made by putting other elements into another crystal's structure, and relaxing or resizing it with learned potentials"}, "values": {"magnetic_order": "ferromagnetic", "kind_of_order_is_decided_in_this_method": false, "net_moment_μB_per_formula_unit": 7.0, "magnetisation_T": 0.53, "site_moments_μB": {"Gd": 6.84}, "list_of_orders": [{"order": "parallel spins", "energy_meV_per_magnetic_atom": 0}, {"order": "spins opposed in none of the Gd–Gd pairs at 5.63 Å, 2/3 at 5.91 Å and 2/3 at 6.74 Å", "energy_meV_per_magnetic_atom": 0.5}, {"order": "spins opposed in half of the Gd–Gd pairs at 5.63 Å, half at 5.91 Å and 1/3 at 6.74 Å", "energy_meV_per_magnetic_atom": 0.5}, {"order": "spins opposed in half of the Gd–Gd pairs at 5.63 Å, half at 5.91 Å and all at 6.74 Å", "energy_meV_per_magnetic_atom": 0.5}, {"order": "spins opposed in all of the Gd–Gd pairs at 5.63 Å, all at 5.91 Å and none at 6.74 Å", "energy_meV_per_magnetic_atom": 0.6}]}, "ground_state": {"method": "r²SCAN+U", "program": "dft", "energy_above_hull_meV_per_atom": 0}, "notes_on_the_results": {"notes": ["By their coarse meshes of k-points, the list's energies can be several meV off.", "The lowest orders that were compared lie within 1 meV per magnetic atom of each other, so in this method the crystal would order only below about 10 K, if at all, unless other pairs of spins couple more strongly.", "The magnetic order is undecided, since the lowest states are too close to rank with confidence. One of them has opposed spins and no net moment, and the values are for another.", "This is the lowest state found from 11 collinear starts. The list's distances and energies, per Gd, are from rougher runs with fewer k-points, on the structure relaxed from parallel spins. With the full k-points, and relaxed only where that promised a gain, the best other state (spins opposed in half of the pairs at 5.63 Å, half at 5.91 Å and 1/3 at 6.74 Å) lies 0.1 meV per Gd higher. The list leaves out further states, from +0.6 up.", "A run that starts from free atoms' orbitals, with high parallel spins, ends instead in another insulating state. That lies 58 meV per atom above the lowest state that a search of the orbitals finds, with both on a starting guess that a learned potential had relaxed and DFT hadn't."]}}